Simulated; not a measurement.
{"formula": "FrRuF6", "space_group": "R-3m", "property": "refractive index and optical absorption", "method": {"name": "r²SCAN by independent particles, moved to HSE06's gap, without excitons, local fields, phonons or spin–orbit coupling", "program": "dft", "known_error": "We have no test on magnets, and in our tests on 54 other crystals with direct gaps over 1.2 eV, it missed the refractive index measured below the gap by 3% on average."}, "notes": ["In a magnet one shift for all transitions is crude, and those within an ion's own shell, which colour many such crystals, are missing.", "Spin–orbit coupling, which is left out, may change the gap and this spectrum.", "The onsets share the error of HSE06's gap. In our one test on a magnet of a 4d or 5d metal HSE06's gap was about 2 eV wider than the measured one, and in 44 magnetic insulators of 3d metals it missed by 0.7 eV on average.", "The remaining notes are on the crystal's structure and ground state.", "Nearly all the compounds of Fr from which the hull is built are copies of like elements' compounds, so a missing competing phase is likelier than usual.", "With spin–orbit coupling a gap in r²SCAN is usually too narrow, so it needn't be nearer the real one than the gap without.", "The magnetic orders were compared without spin–orbit coupling, which is strong on Ru, and can change which is lowest.", "r²SCAN can choose the wrong magnetic order, or give one to a crystal that really has none."], "caution": "The crystal's structure or ground state is in some doubt; see the notes after the results.", "structure": {"cell": {"a": 8.12, "c": 8.151}, "sites": [["Fr", "3a", 0, 0, 0], ["Ru", "3b", 0, 0, 0.5], ["F", "18h", 0.1077, 0.8923, 0.6343]], "relaxed_in": "r²SCAN", "starting_structure": "a guess, made by putting other elements into another crystal's structure, with its cell estimated from like compounds, by learned potentials and a fit to DFT's volumes"}, "values": {"refractive_index_at_long_wavelengths": 1.61, "electronic_permittivity": 2.6, "refractive_index_at_589_nm": 1.64, "refractive_index_at_589_nm_by_polarisation": {"across c": 1.64, "along c": 1.65}, "birefringence_at_long_wavelengths": 0.013, "birefringence_at_589_nm": 0.013, "abbe_number": 31, "onset_of_direct_absorption_at_1_per_μm_eV": 3.93, "onset_above_band_gap_eV": 0.01, "onset_of_direct_absorption_at_10_per_μm_eV": 5.68, "direct_absorption_at_589_nm_per_μm": 0, "efficiency_of_an_ideal_solar_cell_0.5_μm_thick_by_direct_absorption_percent": 0.1}, "ground_state": {"method": "r²SCAN", "program": "dft", "energy_above_hull_meV_per_atom": 0, "magnetic_order": "antiferromagnetic"}, "notes_on_the_results": {"notes": ["Every transition is moved up by 1.63 eV, which makes the least direct gap 3.93 eV, as in HSE06. That is also its band gap, to within 0.02 eV.", "The transition across r²SCAN's least direct gap is forbidden or nearly so: its Kane energy 2|p|²/m is under 0.01 eV. The first transition at that point whose mean Kane energy is 1 eV or more lies 2.14 eV higher.", "Up to 11 eV, the mean ε₂, smoothed by 0.1 eV, has 5 peaks, of which the lowest in energy and the most prominent are 7.9 at 6.0 eV, 3.5 at 8.4 eV, 3.8 at 9.3 eV and 3.9 at 10.0 eV.", "The remaining notes are on the crystal's structure and ground state.", "Without a U, the gap in r²SCAN of a compound with moments on an open d shell can be several times too narrow."]}, "run_times": {"this_property": ["HSE06 single point with band energies (16 atoms, 3×3×3 k-mesh, bands at 5 k-points, spin-polarised): 38 s on 32 vCPUs (AMD EPYC).", "r²SCAN single point with independent-particle optics, 2 runs (16 atoms, 175 k-points, spin-polarised): 27 s (1 k-point for the optics, 36 empty bands) and 5.5 min (71 empty bands, k·p interpolation between the k-points) on 16 vCPUs (AMD EPYC).", "Together these used 1.9 vCPU-hours."]}}